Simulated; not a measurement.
{"formula": "YVO3", "space_group": "Pnma", "property": "a calculation that gave no result", "of": {"calculation": "a core-hole calculation", "settings": {"element": "V", "functional": "hse06"}}, "method": {"name": "a core-hole calculation in HSE06, for the crystal as relaxed in r²SCAN+U (U = 1 eV on V)", "program": "dft"}, "notes": ["The remaining notes are on the crystal's structure and ground state.", "In our tests on oxides, the gap in r²SCAN with a U missed measured ones by 0.5 eV on average, and was about as often too wide as too narrow.", "r²SCAN+U can choose the wrong magnetic order, or give one to a crystal that really has none."], "structure": {"cell": {"a": 5.683, "b": 7.534, "c": 5.273}, "sites": [["Y", "4c", 0.0711, 0.25, 0.4808], ["V", "4a", 0, 0, 0], ["O", "4c", 0.4559, 0.25, 0.6141], ["O", "8d", 0.189, 0.5567, 0.695]], "relaxed_in": "r²SCAN+U (U = 1 eV on V)", "starting_structure": "a measured one from the Crystallography Open Database"}, "ground_state": {"method": "r²SCAN+U", "program": "dft", "energy_above_hull_meV_per_atom": 0, "magnetic_order": "ferromagnetic"}, "notes_on_the_results": {"notes": ["The supercell needed more memory than a run is given here."]}, "run_times": {"this_calculation": ["HSE06 single point (20 atoms, 32 k-points, spin-polarised): 4.0 min on 16 vCPUs (AMD EPYC).", "PBEsol+U DFPT permittivity and Born charges with their ground state (20 atoms, 144 k-points, 576-point k-mesh for the field's response in a reduced basis, spin-polarised): 5.5 min on 16 vCPUs (AMD EPYC).", "pydefect, image-charge correction: 1 s on 4 vCPUs (Intel Xeon).", "HSE06 ΔSCF core-level binding energy from a ground state and a core-hole run, out of memory (80 atoms, 2×2×2 k-mesh, spin-polarised): 10 s on 32 vCPUs (AMD EPYC).", "Together these used 2.6 vCPU-hours."]}}